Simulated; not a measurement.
{"formula": "Li3CuO2", "space_group": "Ibam", "property": "relaxed structure and formation energy", "method": {"name": "r²SCAN", "program": "dft", "known_error": "On oxides and halides in our tests, it missed measured formation enthalpies by 0.07 eV per atom and volumes by 1% on average. Its competing phases and elements may have used any of our builds. Put on one zero, their energies agreed within 0.13 meV per atom in nine of ten, but about one magnetic run in fifty ended in another state."}, "notes": ["A learned potential took the relaxation's first steps, and DFT finished it. No distortion of lower symmetry was looked for, except any that an order of spins or orbitals brings, so the crystal may be unstable against one.", "The hull is built from a list of measured and predicted phases of these elements, in the same method. Most of those were relaxed by a learned potential and then loosely by DFT, which in a few left the potential's cell as it was.", "In our tests the cohesive energies of 22 transition metals missed by 0.4 eV per atom on average, and a compound carries its elements' errors in proportion.", "A label such as Li1 counts that element's sites, in the structure's order.", "The formation energy is relative to bcc Li, fcc Cu and O₂ molecules.", "r²SCAN binds monovalent Cu in oxides too weakly against divalent Cu and the metal, by about 0.1 eV for each Cu atom in our test against measurement. So it makes Cu₂O unstable against CuO and Cu, though the real one is stable.", "r²SCAN puts Cu's and Ag's filled d levels too high, so such a compound's gap is typically 0.8 to 1.5 eV too narrow, and can close."], "structure": {"cell": {"a": 4.685, "b": 9.33, "c": 5.008}, "sites": [["Li", "4a", 0, 0, 0.25], ["Li", "8g", 0, 0.2568, 0.25], ["Cu", "4d", 0.5, 0, 0], ["O", "8j", 0.2173, 0.1384, 0]], "relaxed_in": "r²SCAN", "before_relaxation": {"source": "a calculated one from the Alexandria database", "space_group": "Ibam", "cell": {"a": 4.744, "b": 9.455, "c": 5.095}, "sites": [["Li", "4a", 0, 0, 0.25], ["Li", "8g", 0, 0.2577, 0.25], ["Cu", "4d", 0.5, 0, 0], ["O", "8j", 0.2179, 0.1384, 0]]}}, "values": {"formation_energy_eV_per_atom": -1.62, "energy_above_hull_meV_per_atom": 22, "cohesive_energy_eV_per_atom": 4.01, "band_gap_eV": 2.17, "gap_is_direct": false, "least_direct_gap_eV": 2.24, "density_g_per_cm3": 3.53, "volume_Å3_per_atom": 9.12, "magnetic_order": "none", "dimensions_of_bonding": 3, "is_polar": false, "nearest_neighbours_Å": {"Cu–O": 1.85, "Li–O": 1.96}, "neighbours": {"Li1": "4 O at 2.07 Å [LiO₄ tetrahedron, angles 103 to 121°]", "Li2": "4 O (2 at 1.96 and 2 at 2.07 Å) [LiO₄ tetrahedron, angles 102 to 124°]", "Cu": "2 O at 1.85 Å (180° apart) and 2 Cu at 2.50 Å", "O": "1 Cu at 1.85 Å and 6 Li (2 at 1.96 and 4 at 2.07 Å)"}, "shortest_distances_of_other_pairs_Å": {"Li–Li": 2.35, "Li–Cu": 2.59}, "lowest_mixture_of_other_formulas": [{"formula": "Li2O", "space_group": "Fm-3m", "share_of_atoms": 0.5, "formation_energy_eV_per_atom": -1.982, "structure_is_from": "the Materials Project"}, {"formula": "LiCuO", "space_group": "I4/mmm", "share_of_atoms": 0.5, "formation_energy_eV_per_atom": -1.303, "structure_is_from": "the Materials Project"}], "energy_above_that_mixture_meV_per_atom": 22}, "notes_on_the_results": {"notes": ["Through its 4 O, Li1 shares edges with 4 Li, and corners with 12 Li (Li–O–Li 104 to 168°). Through its 4 O, Li2 shares edges with 5 Li, and corners with 10 Li (Li–O–Li 104 to 168°). That count leaves out Cu.", "Another structure of this formula, one from the Materials Project in space group P2_1/c, lies 88 meV per atom above the crystal.", "The relaxed crystal is itself among the listed phases, one from Alexandria.", "No moments survive from a start with parallel spins.", "The band gap is indirect, from the zone-boundary point k = (0, 1, 0) to a point near k = (0, 0.11, 0). The least direct gap lies at the zone-boundary point k = (0, 1, 0). Here k is in the reciprocal axes of the conventional cell."]}, "run_times": {"relaxation_and_ground_state": ["The learned potential PET-MAD, first guess at the structure, which DFT may not use (12 atoms): 13 s on 4 vCPUs (AMD EPYC).", "r²SCAN single point, 2 runs (12 atoms): 7 s (75 k-points, spin-polarised) and 11 s (320 k-points) on 4 vCPUs (Intel Xeon).", "r²SCAN relaxation (12 atoms, 75 k-points, 6 steps): 8 s on 4 vCPUs (Intel Xeon).", "r²SCAN single point with band energies, 3 runs (12 atoms, 75 k-points): from 6 s (bands at 8 k-points) to 11 s (bands at 102 k-points) on 4 vCPUs (Intel Xeon), summing to 23 s.", "Together these used 4.1 vCPU-minutes."]}}